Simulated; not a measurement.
{"formula": "Y2Be2GeO7", "space_group": "P-42_1m", "property": "spin–orbit splittings at the band edges", "method": {"name": "r²SCAN with spin–orbit coupling", "program": "dft", "known_error": "In our tests on 11 semiconductors with no atom heavier than tellurium, r²SCAN's split-off energies were typically 5% under the measured ones (in Carrier and Wei, arXiv:cond-mat/0403409), while its gaps are usually too narrow, and its spin splittings have had only one test against measurement (Sakano et al., arXiv:1205.3005)."}, "notes": ["The bands, and so the gap, were made self-consistent with spin–orbit coupling, with no atom moved.", "The remaining notes are on the crystal's structure and ground state.", "The gap in r²SCAN is typically 20 to 30% too narrow, by our tests."], "values": {"r²SCAN_gap_without_the_coupling_eV": 5.39, "r²SCAN_gap_with_the_coupling_eV": 5.37, "valence_top_at": "Γ", "conduction_bottom_at": "Γ", "valence_spin_splitting_meV": 0, "valence_spin_splitting_coefficient_α_eV_Å": "under 0.05", "conduction_spin_splitting_meV": 0, "conduction_spin_splitting_coefficient_α_eV_Å": "under 0.05"}, "structure": {"cell": {"a": 7.393, "c": 4.785}, "sites": [["Y", "4e", 0.1585, 0.6585, 0.4949], ["Be", "4e", 0.3648, 0.8648, 0.0479], ["Ge", "2a", 0, 0, 0], ["O", "2c", 0, 0.5, 0.8138], ["O", "4e", 0.3577, 0.8577, 0.7182], ["O", "8f", 0.0814, 0.1711, 0.7842]], "relaxed_in": "r²SCAN", "starting_structure": "a measured one from the Crystallography Open Database"}, "ground_state": {"method": "r²SCAN", "program": "dft", "energy_above_hull_meV_per_atom": 0, "magnetic_order": "none"}, "notes_on_the_results": {"notes": ["Without the coupling, neither edge is a threefold level that lies clear of the other bands, so no split-off energy is given.", "Spins at the valence edge: the band's two branches lie within 1 meV of each other. Near Γ they have no splitting that is linear in k, or one with a coefficient under 0.05 eV Å. The fit gives about 0.007, which is too small to be resolved here.", "Spins at the conduction edge: the band's two branches lie within 1 meV of each other. Near Γ they have no splitting that is linear in k, or one with a coefficient under 0.05 eV Å."]}, "run_times": {"this_property": ["r²SCAN+SOC single point with band energies (24 atoms, 45 k-points, with a search for the band edges over many further k-points): 54 s on 16 vCPUs (AMD EPYC)."]}}